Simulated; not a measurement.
{"step": "SiF2N(CH3)2* → N(CH3)2* + SiF2*", "face": "δ-Ni₂Si(100)", "about": "Part of a network of reactions for the thermal atomic layer deposition of Ni2Si on itself. The slab was cut from the crystal at rev-vdW-DF2's lattice (a = 5.016, b = 3.715, c = 7.040 Å), and is 6.9 Å thick, with its lowest 44% of atoms held and Ni outermost. In rev-vdW-DF2 it had the lowest surface energy, by only 1 to 3%, of 57 endings of 9 low-index faces that aren't polar, each in its smallest cell, at chemical potentials midway between those of the film's equilibria with its two neighbouring solids. In rev-vdW-DF2's tests of this slab with Cl, CO and an adatom, a finer k-mesh than the energies' moved an energy of adsorption by up to 0.007 eV (0.5%), a wider cell (where the site was the same) by 0.009 eV (0.7%), and more held layers by 0.07 eV (5.0%), where the percentages are of those energies' mean size. The film is taken to be this form of the crystal, though it may grow in another, or be amorphous.", "method": "Plane-wave PAW DFT in our DFT code. rev-vdW-DF2 made the structures and vibrations, from starts that learned potentials proposed, and r²SCAN+rVV10, optB88-vdW and RPBE are single points on those structures. optB88-vdW is close kin to rev-vdW-DF2, so their agreement shows little, and RPBE has no dispersion, so it binds large fragments too weakly. A star marks what is adsorbed. Each fragment is alone in its cell on a clean face, where a film that grows is crowded and rough. Energies are electronic, with no zero-point energy unless they say so. The slab is Ni48Si24, with its lowest 32 atoms held, in a cell of 1.05 nm² by 25 Å, with a dipole correction. Its k-mesh is 2×2 shifted for structures and 3×3 for energies, which are extrapolated from a Gaussian smearing of 0.2 eV. Each energy had a search for lower electronic states. rev-vdW-DF2's also tested for a magnet, and the other methods have spin only where it found one. Wavenumbers are with the slab held still, so by the reduced mass the stretch of a bond to one of its atoms is too low, by up to about half where that atom is much the lighter. Reactants and products are each at their lowest found, and apart, from runs that aren't among those timed here. Atoms count as bonded within 1.22 times the sum of their covalent radii plus 0.1 Å, and hollows of different stacking aren't told apart.", "search": "The learned potential PET-MAD began 18 scans and 40 guesses with the bonds half made, and refined the lowest, which it also tried at 24 other places. Another learned potential climbed from 32 copies of the lowest tops. DFT tried 3 of the lowest paths, and a lower one may exist. Moves between sites and conformers are taken to be faster than the step. One calculator jumped between all these structures, which is the likely cause of any warning on its trajectory's energy.", "known_errors": ["Against 15 barriers of small molecules on Ru, Rh, Ir and NiAl, derived from measurements (three are those of functionals that match molecular beams, one of them RPBE), the mean absolute error was 0.41 eV (46% of the mean size) in rev-vdW-DF2, 0.50 (55%) in r²SCAN+rVV10, 0.35 (39%) in optB88-vdW and 0.16 (18%) in RPBE. On average rev-vdW-DF2 put the 7 from the gas 0.56 eV (77%) too low, the 5 splittings on the surface 0.29 eV (31%) too low and the 3 recombinations 0.28 eV (22%) too high. In rev-vdW-DF2, 29 differences between them of over 0.2 eV (0.87 on average) were 58% off, and 86% had the right sign. So rev-vdW-DF2 missed our pass mark (0.2 eV and 25%, with differences under 50% off and 85% right in sign). RPBE met it. Trends between faces are barely tested. No measured case had a halogen, a precursor or a large ligand, or was on Mo or a silicide.", "A random 162 steps were searched again on PET-MAD alone, about three times as hard and from another seed. In rev-vdW-DF2 its top was over 0.1 eV lower (about 14% of a typical barrier) in 24, and that much higher in 11. Only 10 of the lower ones were converged saddles that lead to the products, and those were at most 0.5 eV lower.", "As a test of the program alone, VASP made r²SCAN+rVV10 single points on the same structures for 1099 steps of smaller fragments without spin. Its barriers differed from our DFT code's by a mean 0.004 eV (0.6% of their mean size), and by at most 0.03."], "outcome": "The top is a saddle that was converged on DFT's forces, with a negative curvature along its mode. DFT relaxations from its two sides gave the structures before and after it. Those could stop at 0.05 eV/Å, so either may be a shelf and no true minimum.", "top_above_the_reactants_eV": {"rev-vdW-DF2": 1.24, "r²SCAN+rVV10": 1.39, "optB88-vdW": 1.28, "RPBE": 1.26, "range": "0.15 eV, 12% of their mean size (0.15 eV without RPBE)"}, "reaction_energy_eV": {"rev-vdW-DF2": 0.6, "r²SCAN+rVV10": 0.66, "optB88-vdW": 0.64, "RPBE": 0.76, "range": "0.16 eV, 24% of their mean size (0.06 eV without RPBE)", "signs": "agree"}, "rates": {"about": "By transition-state theory, at kT/h over the highest in free energy of the top and the two sides, with no tunnelling, diffusion or count of equivalent paths. Where two fragments meet, a constant is per site, and is to be multiplied by both coverages. The adsorbate's atoms vibrate harmonically on a rigid slab, with imaginary modes and those under 50 cm⁻¹ raised to that, which understates the entropy of what is loosely bound.", "°C": [200, 300, 400], "forward": {"rev-vdW-DF2_zero_point_change_to_the_top_eV": -0.08, "rev-vdW-DF2_prefactor_over_the_top_at_300_°C_per_s": "2.2e+13", "log10_rate_constant_per_s": {"rev-vdW-DF2": [0.9, 3.1, 4.7], "r²SCAN+rVV10": [-0.7, 1.8, 3.6], "optB88-vdW": [0.5, 2.8, 4.4], "RPBE": [0.7, 3.0, 4.6], "range": [1.6, 1.3, 1.1], "range_without_RPBE": [1.6, 1.3, 1.1]}}, "backward": {"rev-vdW-DF2_zero_point_change_to_the_top_eV": -0.05, "rev-vdW-DF2_prefactor_over_the_top_at_300_°C_per_s": "1.7e+13", "log10_rate_constant_per_s": {"rev-vdW-DF2": [6.8, 8.0, 8.8], "r²SCAN+rVV10": [5.8, 7.2, 8.1], "optB88-vdW": [6.9, 8.1, 8.9], "RPBE": [8.3, 9.2, 9.9], "range": [2.5, 2.0, 1.8], "range_without_RPBE": [1.1, 0.9, 0.8]}}}, "in_rev-vdW-DF2": {"apart": {"SiF2N(CH3)2*": "N to 1 Ni; Si to 2 Ni", "N(CH3)2*": "N to 1 Ni and 1 Si", "SiF2*": "Si to 2 Ni and 1 Si"}, "along_the_path": {"before": {"eV_against_the_top_on_the_structures_mesh": -1.24, "parting_N5–Si10_Å": 1.82, "bonded": "N to 1 Ni; Si to 2 Ni"}, "top": {"eV_against_the_top_on_the_structures_mesh": 0.0, "parting_N5–Si10_Å": 2.64, "bonded": "N to 1 Ni; Si to 2 Ni"}, "after": {"eV_against_the_top_on_the_structures_mesh": -0.87, "parting_N5–Si10_Å": 3.48, "bonded": "N to 1 Ni and 1 Si; Si to 2 Ni"}}, "at_the_top": {"bonds_to_the_slab_Å": {"N5–Ni(s)": [1.9], "Si10–Ni(s)": [2.21, 2.25]}, "own_bonds_Å": {"C1–N5": 1.46, "N5–C6": 1.46, "Si10–F11": 1.61, "Si10–F12": 1.61}, "bader_charge_e": -0.02, "bader_charges_e": {"C1": 0.33, "N5": -1.0, "C6": 0.33, "Si10": 1.95, "F11": -0.85, "F12": -0.85}, "work_function_eV": {"clean": 4.95, "with_it": 4.88}, "d_band_centre_of_the_bonded_atoms_when_clean_eV": -1.48, "largest_move_of_a_slab_atom_Å": 0.28, "wavenumbers_cm-1": "234i 45 59 94 120 123 129 174 179 195 219 259 262 274 372 482 815 847 923 1014 1053 1080 1145 1200 1378 1395 1402 1416 1417 1435 2867 2871 2912 2918 2985 2985", "structure_Å": "C1 0.00 0.00 2.42; H2 0.28 0.32 3.44; H3 -0.42 0.86 1.88; H4 -0.79 -0.77 2.51; N5 1.16 -0.53 1.72; C6 1.74 -1.66 2.42; H7 1.01 -2.49 2.52; H8 2.07 -1.36 3.43; H9 2.62 -2.05 1.88; Si10 2.98 1.38 1.63; F11 2.13 2.31 2.64; F12 3.95 0.58 2.64; Ni(s) 1.85 0.19 0.10; Ni(s) 3.57 2.01 -0.41"}}, "notes_on_the_results": {"doubts": ["The minimum just after the top lies 0.26 eV below the products apart, so the way back from there is that much higher."]}, "run_times": ["a search for a fragment's poses with the learned potential PET-MAD (84 atoms): 648 s on 16 vCPUs (AMD EPYC).", "a search for a step's saddles with the learned potential PET-MAD (84 atoms): 1,586 s on 16 vCPUs (AMD EPYC).", "rev-vdW-DF2 search for a saddle and its ends in our DFT code, with the learned potential PET-MAD choosing the steps, 2 runs (84 atoms): 426 to 1,095 s each on 16 vCPUs (AMD EPYC, Intel Xeon).", "rev-vdW-DF2 relaxation of a slab in our DFT code (72 atoms): 23 s on 16 vCPUs (AMD EPYC).", "rev-vdW-DF2 single point on a slab in our DFT code, with a search for lower electronic states, 3 runs (72 to 84 atoms): 17 to 315 s each on 16 vCPUs (AMD EPYC).", "r²SCAN+rVV10 single point on a slab in our DFT code, with a search for lower electronic states, 2 runs (72 to 84 atoms): 100 to 599 s each on 16 vCPUs (AMD EPYC, Intel Xeon).", "optB88-vdW single point on a slab in our DFT code, with a search for lower electronic states, 2 runs (72 to 84 atoms): 37 to 219 s each on 16 vCPUs (AMD EPYC, Intel Xeon).", "RPBE single point on a slab in our DFT code, with a search for lower electronic states, 2 runs (72 to 84 atoms): 30 to 135 s each on 16 vCPUs (AMD EPYC, Intel Xeon).", "searches for saddles and their ends with a learned potential, and not DFT (84 atoms): 28 s on one shared H100.", "rev-vdW-DF2 force constants of an adsorbate by finite differences in our DFT code, 2 runs (84 atoms): 1,365 to 1,703 s each on 16 vCPUs (Intel Xeon)."]}